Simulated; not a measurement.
{"formula": "In2Zr3Te6", "space_group": "C2/m", "property": "relaxed structure and formation energy", "method": {"name": "r²SCAN+rVV10", "program": "dft", "known_error": "On compounds with a large volume per atom in our tests, it missed measured formation enthalpies by 0.06 eV per atom and volumes by 1.7% on average. Its competing phases and elements may have used any of our builds. Put on one zero, their energies agreed within 0.13 meV per atom in nine of ten, but about one magnetic run in fifty ended in another state."}, "notes": ["A learned potential took the relaxation's first steps, and DFT finished it. No distortion of lower symmetry was looked for, except any that an order of spins or orbitals brings, so the crystal may be unstable against one.", "The values with spin–orbit coupling rest on a further run, with no atom moved. All the others leave it out.", "The hull is built from a list of measured and predicted phases of these elements, in the same method. Most of those were relaxed by a learned potential and then loosely by DFT, which in a few left the potential's cell as it was.", "In our tests the cohesive energies of 22 transition metals missed by 0.4 eV per atom on average, and a compound carries its elements' errors in proportion.", "The states at the Fermi level are averaged over about 0.1 eV.", "A label such as Zr1 counts that element's sites, in the structure's order.", "The formation energy is relative to fcc In, ω-Zr (lower in r²SCAN+rVV10 than its usual form) and trigonal Te.", "Our list of phases has no other structure of this formula, so none was compared."], "structure": {"cell": {"a": 6.933, "b": 12.025, "c": 8.436, "beta": 106}, "sites": [["In", "4g", 0, 0.1657, 0], ["Zr", "2c", 0, 0, 0.5], ["Zr", "4h", 0, 0.331, 0.5], ["Te", "4i", 0.2619, 0, 0.2793], ["Te", "8j", 0.2421, 0.1655, 0.7216]], "relaxed_in": "r²SCAN+rVV10", "before_relaxation": {"source": "a calculated one from the Alexandria database", "space_group": "C2/m", "cell": {"a": 6.953, "b": 12.047, "c": 8.665, "beta": 105.57}, "sites": [["In", "4g", 0, 0.1658, 0], ["Zr", "2c", 0, 0, 0.5], ["Zr", "4h", 0, 0.3314, 0.5], ["Te", "4i", 0.2627, 0, 0.2834], ["Te", "8j", 0.2401, 0.1659, 0.7173]]}}, "values": {"formation_energy_eV_per_atom": -0.814, "energy_above_hull_meV_per_atom": 54, "cohesive_energy_eV_per_atom": 4.29, "band_gap_eV": 0.0, "states_at_fermi_level_per_eV_per_atom": 0.45, "unenhanced_sommerfeld_coefficient_mJ_per_K2_per_mol_of_atoms": 1.06, "density_g_per_cm3": 6.23, "volume_Å3_per_atom": 30.73, "magnetic_order": "none", "formation_energy_with_spin_orbit_eV_per_atom": -0.804, "band_gap_with_spin_orbit_eV": 0.0, "states_at_fermi_level_with_spin_orbit_per_eV_per_atom": 0.45, "dimensions_of_bonding": 3, "is_polar": false, "nearest_neighbours_Å": {"Zr–Te": 2.92, "In–Te": 3.23}, "neighbours": {"In": "6 Te (2 at 3.23 and 4 at 3.24 Å) [InTe₆ octahedron, angles 77 to 104°]", "Zr1": "6 Te (4 at 2.92 and 2 at 2.94 Å) [ZrTe₆ octahedron, angles 86 to 94°]", "Zr2": "6 Te (4 at 2.92 and 2 at 2.94 Å) [ZrTe₆ octahedron, angles 85 to 94°]", "Te1": "3 Zr at 2.94 Å and 2 In at 3.23 Å", "Te2": "3 Zr at 2.92 Å and 2 In at 3.24 Å"}, "shortest_distances_of_other_pairs_Å": {"Zr–Zr": 3.98, "In–In": 3.99}, "lowest_mixture_of_other_formulas": [{"formula": "ZrTe2", "space_group": "P-3m1", "share_of_atoms": 0.75, "formation_energy_eV_per_atom": -1.057, "structure_is_from": "the Materials Project"}, {"formula": "ZrIn6", "space_group": "P6_3/mmc", "share_of_atoms": 0.159, "formation_energy_eV_per_atom": -0.223, "structure_is_from": "our own calculations"}, {"formula": "InTe", "space_group": "R3m", "share_of_atoms": 0.091, "formation_energy_eV_per_atom": -0.439, "structure_is_by_analogy": true}], "energy_above_that_mixture_meV_per_atom": 54}, "notes_on_the_results": {"notes": ["Through its 6 Te, In shares edges with 3 In and 6 Zr, and corners with 6 Zr. Through its 6 Te, each Zr shares edges with 4 In and 6 Zr, and corners with 4 In.", "The relaxed crystal is itself among the listed phases, one from Alexandria.", "No lower state came from starting with parallel or opposed spins. The first, coarse run had moments, which died in the relaxation."]}, "run_times": {"relaxation_and_ground_state": ["The learned potential PET-MAD, first guess at the structure, which DFT may not use (11 atoms): 19 s on 4 vCPUs (Intel Xeon).", "r²SCAN+rVV10 single point, 10 runs (11 atoms): from 9 s (100 k-points, light settings) to 88 s (100 k-points, spin-polarised, light settings) on 4 vCPUs, summing to 5.2 min.", "r²SCAN+rVV10 single point, 3 runs (22 atoms, spin-polarised, light settings): from 16 s (50 k-points) to 62 s (60 k-points) on 16 vCPUs (Intel Xeon), summing to 2.1 min.", "r²SCAN+rVV10 relaxation (11 atoms, 108 k-points, spin-polarised, 6 steps): 5 s on one H100 GPU.", "r²SCAN+rVV10 relaxation (11 atoms, 108 k-points, spin-polarised, 6 steps): 43 s on 4 vCPUs (AMD EPYC 9R45).", "r²SCAN+rVV10 single point with band energies (11 atoms, 180 k-points, bands at 205 k-points): 56 s on 4 vCPUs (Intel Xeon 6975P-C).", "r²SCAN+rVV10 single point with density of states (11 atoms, 80 k-points, 640-point k-mesh for the density of states): 15 s on 16 vCPUs (AMD EPYC).", "r²SCAN+rVV10+SOC single point with density of states (11 atoms, 80 k-points, 640-point k-mesh for the density of states): 57 s on 16 vCPUs (AMD EPYC).", "Together these used 82 vCPU-minutes and 5 s of an H100."]}}